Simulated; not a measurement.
{"material": "amorphous Si₁₄S₅₆Te₃₀", "family": "infrared chalcogenide glasses", "design": {"base": "S", "second": "Te", "second_percent": 30, "third": "Si", "third_percent": 14, "fourth": null, "fourth_percent": 0}, "nominal_atomic_percent": {"S": 56.0, "Si": 14.0, "Te": 30.0}, "method": "One cell of this glass, which learned potentials quenched from the melt and DFT then relaxed. One cell's values scatter about the glass's. The melts were cooled under a load, which was chosen to bring six trial glasses near their measured densities. So fast a quench leaves more disorder than a real glass has, and the composition may really crystallise or unmix. VASP then calculated the cells in r²SCAN+rVV10 at one k-point, without spin. A cell counts as relaxed if no force is over 0.15 eV/Å. A learned potential proposes how the ions follow a strain or a field, and directions in which it slides are pinned. That can leave one cell's modulus a fifth too high. The moduli are Voigt's averages, an upper bound. Neighbours are counted within 0.4 Å of the sum of their covalent radii but not across four-membered rings, and their means are over the atoms. The mean bond length averages each kind of bond's median. The formation energy is from the elements' crystals and molecules, whose runs had their own cutoff and k-meshes, with no correction. The electrons' responses are plain r²SCAN's. The spectrum is of independent electrons on a finer mesh, with the empty bands raised by HSE06's shift. Tauc's line is fitted where α is 100,000 to 400,000 per cm. The index is at 1550 nm, from that spectrum alone. The index leaves out the defects' absorption, below the Tauc gap or under 0.25 eV in r²SCAN. A nearly gapless cell's index can be a fifth from the others'.", "check_against_measurements": {"summary": "Against measurements on chalcogenide films and glasses, this method's mean error, and its root-mean-square error in a change, were: density 3% low and 4% (32 cases, and 1 with no value); Young's modulus 14% low and 20% (32 cases); index 7% high and 11% (18 cases); dielectric constant κ 4% high and 24% (8 cases, and 2 with no value); Tauc gap 22% low and 29% (27 cases). Over amorphous materials of all sorts, they were 1% high and 2% for 50 bond lengths, and 1% high and 13% for 53 coordination numbers. Between like materials the Tauc gap did no better than predicting no change. There were too few cases to judge dielectric constant κ. No formation energy or thermal conductivity was compared.", "properties": {"density": {"bar": "met", "least_change_taken_as_resolved": "10%"}, "Young's modulus": {"bar": "missed, with an error in a change of 20%, against a bar of 13% and 44% for predicting no change", "least_change_taken_as_resolved": "22%"}, "refractive index": {"bar": "missed, with an error in a change of 11%, against a bar of 3.5% and 22% for predicting no change", "least_change_taken_as_resolved": "13%"}, "mean bond length": {"bar": "missed, with an error in a change of 2.7% among films, against a bar of 2% and 22% for predicting no change", "least_change_taken_as_resolved": "4%"}, "mean coordination number": {"bar": "missed, with an error in a change of 13% (15% among films), against a bar of 10% and 69% for predicting no change", "least_change_taken_as_resolved": "17%"}}, "failed": {"Tauc gap, between like materials": "an error in a change of 29%, against a bar of 9% and 24% for predicting no change"}}, "atoms_in_the_cell": {"S": 56, "Si": 14, "Te": 30}, "density_g_per_cm3": 3.348, "youngs_modulus_gpa": 13.159, "mean_coordination": 2.34, "mean_bond_length_angstrom": 2.303, "formation_energy_ev_per_atom": -0.202, "bulk_modulus_gpa": 12.142, "shear_modulus_gpa": 4.987, "failures": [], "structure_from_the_learned_potential": {"cubic_cell_side_angstrom": 14.321, "positions_angstrom": {"S": [[12.481, 6.364, 13.893], [1.057, 11.614, 12.001], [13.494, 13.772, 5.844], [5.339, 14.213, 14.04], [2.283, 13.233, 12.47], [11.078, 7.205, 10.73], [5.121, 10.547, 13.879], [11.87, 2.492, 3.301], [1.723, 3.028, 11.502], [2.88, 5.499, 5.302], [13.207, 1.354, 8.707], [5.691, 3.221, 0.98], [1.094, 2.602, 3.903], [13.35, 0.223, 12.188], [6.346, 9.11, 7.249], [5.723, 1.097, 7.417], [4.081, 0.916, 2.979], [10.561, 10.711, 11.919], [2.628, 3.017, 9.645], [4.118, 7.965, 9.701], [7.529, 0.936, 2.282], [1.606, 13.912, 14.245], [12.677, 4.188, 11.496], [7.583, 5.992, 11.344], [11.033, 4.143, 8.486], [14.204, 5.821, 3.336], [9.987, 1.538, 6.892], [7.672, 12.669, 11.954], [10.655, 12.637, 7.273], [10.199, 13.842, 4.051], [9.899, 4.472, 5.035], [0.203, 7.207, 11.059], [12.532, 12.429, 9.899], [6.267, 3.272, 4.559], [10.851, 9.163, 6.574], [7.16, 9.715, 10.385], [7.659, 4.179, 7.626], [3.102, 3.554, 12.938], [10.435, 1.041, 10.353], [13.882, 3.16, 0.372], [12.244, 11.158, 13.133], [4.483, 8.992, 12.708], [6.709, 6.382, 0.205], [14.316, 3.9, 6.405], [10.66, 3.337, 0.051], [7.504, 12.731, 8.5], [13.727, 13.794, 3.786], [3.283, 5.595, 12.964], [5.405, 0.678, 10.631], [11.742, 9.1, 1.337], [6.398, 8.564, 5.295], [12.021, 0.169, 1.0], [8.141, 5.566, 13.273], [7.95, 1.577, 13.025], [2.552, 4.924, 8.877], [4.574, 11.628, 10.265]], "Si": [[5.056, 9.586, 10.73], [6.724, 11.818, 10.221], [12.113, 2.289, 1.202], [6.529, 0.125, 12.273], [1.017, 4.597, 4.67], [11.888, 0.369, 3.122], [5.836, 2.119, 2.83], [11.178, 2.03, 8.595], [6.673, 1.415, 0.38], [12.415, 4.261, 13.6], [13.388, 12.422, 11.84], [9.597, 3.649, 6.925], [12.712, 6.318, 11.759], [12.385, 0.196, 10.294]], "Te": [[7.589, 8.153, 1.683], [12.57, 11.023, 2.506], [10.806, 7.653, 3.124], [7.013, 2.338, 9.26], [5.177, 12.417, 5.84], [12.981, 7.46, 4.785], [9.582, 7.343, 7.462], [2.56, 13.114, 5.824], [1.694, 6.393, 0.343], [8.025, 10.519, 4.055], [2.281, 8.965, 6.817], [4.549, 2.726, 6.205], [4.412, 5.83, 3.416], [3.323, 7.865, 1.996], [2.309, 12.352, 1.688], [13.5, 9.066, 9.746], [0.639, 10.279, 1.165], [0.273, 5.429, 8.265], [8.265, 6.46, 5.18], [1.394, 10.739, 4.937], [7.522, 10.325, 14.257], [5.92, 6.948, 8.414], [5.768, 4.465, 10.731], [9.625, 12.191, 2.337], [2.576, 2.578, 2.028], [1.501, 10.316, 9.082], [12.676, 11.537, 6.396], [5.678, 11.701, 3.176], [9.108, 10.857, 7.769], [9.907, 8.509, 12.483]]}}, "structure_relaxed_by_dft": {"cubic_cell_side_angstrom": 14.396, "positions_angstrom": {"S": [[12.681, 6.422, 13.982], [1.041, 11.69, 12.107], [13.564, 13.972, 5.715], [5.321, 14.293, 14.016], [2.262, 13.308, 12.538], [11.146, 7.109, 10.816], [5.18, 10.576, 13.926], [11.919, 2.489, 3.354], [1.63, 3.003, 11.839], [2.539, 5.813, 5.515], [13.236, 1.324, 8.69], [5.707, 3.189, 1.027], [1.248, 2.558, 4.378], [13.419, 0.212, 12.184], [6.167, 9.231, 7.116], [5.408, 1.544, 7.632], [4.233, 0.874, 3.185], [10.653, 10.72, 11.886], [2.388, 2.658, 9.971], [4.144, 8.042, 9.692], [7.586, 0.836, 2.164], [1.616, 13.943, 14.359], [12.789, 4.183, 11.633], [7.522, 6.043, 11.31], [11.089, 4.145, 8.653], [14.264, 5.609, 3.239], [10.008, 1.623, 6.933], [7.713, 12.731, 11.929], [10.741, 12.76, 7.23], [10.195, 13.904, 4.059], [10.033, 4.666, 5.226], [0.231, 7.249, 11.15], [12.611, 12.473, 9.898], [6.737, 3.097, 4.546], [11.08, 9.244, 6.824], [7.227, 9.78, 10.341], [7.751, 4.272, 7.811], [3.126, 3.556, 13.132], [10.486, 0.995, 10.375], [13.943, 3.143, 0.444], [12.321, 11.178, 13.097], [4.572, 9.044, 12.692], [6.918, 6.305, 0.162], [14.009, 4.153, 6.47], [10.731, 3.51, 0.135], [7.541, 12.812, 8.443], [13.739, 13.907, 3.66], [3.352, 5.593, 12.949], [5.438, 0.702, 10.646], [11.765, 9.217, 1.318], [6.231, 8.628, 5.195], [11.902, 0.244, 0.959], [8.285, 5.615, 13.194], [7.952, 1.576, 13.055], [2.549, 4.437, 8.933], [4.639, 11.693, 10.265]], "Si": [[5.134, 9.66, 10.716], [6.79, 11.895, 10.163], [12.122, 2.35, 1.243], [6.566, 0.105, 12.281], [0.897, 4.619, 4.825], [11.846, 0.381, 3.082], [5.983, 2.074, 2.843], [11.219, 2.035, 8.649], [6.661, 1.397, 0.328], [12.536, 4.312, 13.735], [13.453, 12.492, 11.839], [9.674, 3.738, 7.072], [12.838, 6.319, 11.849], [12.439, 0.164, 10.291]], "Te": [[7.694, 8.167, 1.597], [12.597, 11.127, 2.546], [11.026, 7.77, 3.153], [7.111, 2.362, 9.362], [5.183, 12.498, 5.925], [13.357, 7.504, 4.535], [9.547, 7.55, 7.604], [2.6, 13.305, 5.907], [1.866, 6.67, 0.156], [7.954, 10.465, 4.043], [2.289, 9.13, 6.81], [4.904, 3.242, 6.147], [4.1, 5.65, 3.638], [3.587, 7.737, 1.991], [2.351, 12.303, 1.619], [13.576, 8.981, 9.691], [0.555, 10.28, 1.182], [0.423, 5.424, 8.363], [8.337, 6.554, 5.346], [1.37, 10.957, 5.003], [7.567, 10.323, 14.255], [5.9, 7.079, 8.328], [5.831, 4.373, 10.899], [9.66, 12.183, 2.398], [2.385, 2.149, 2.294], [1.433, 10.364, 9.1], [12.806, 11.721, 6.325], [5.674, 11.805, 3.251], [9.29, 10.905, 7.75], [10.012, 8.517, 12.468]]}}, "run_times": ["melt and quench on a learned NEP in LAMMPS, and an anneal on PET-MAD-S 1.6, 6 runs (100 atoms): 1,038 to 1,184 s each on 4 vCPUs (AMD EPYC).", "r²SCAN+rVV10 relaxation in VASP, 6 runs (100 atoms): 791 to 3,149 s each on 16 vCPUs (AMD EPYC).", "r²SCAN response to a field in VASP, with no result, 3 runs: 121 to 170 s each on 16 vCPUs (AMD EPYC).", "r²SCAN+rVV10 elastic constants in VASP, 4 runs (100 atoms): 1,058 to 1,945 s each on 16 vCPUs (AMD EPYC).", "HSE06 levels in VASP, 4 runs (100 atoms): 182 to 320 s each on 16 vCPUs (AMD EPYC).", "r²SCAN optical spectrum in VASP, 4 runs (100 atoms): 502 to 1,060 s each on 16 vCPUs (AMD EPYC).", "r²SCAN response to a field in VASP (100 atoms): 5,532 s on 16 vCPUs (AMD EPYC).", "r²SCAN+rVV10 force constants in VASP (100 atoms): 1,049 s on 16 vCPUs (AMD EPYC).", "r²SCAN+rVV10 elastic constants in VASP, with no result, 2 runs: 477 to 1,541 s each on 16 vCPUs (AMD EPYC)."]}